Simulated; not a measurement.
{"material": "amorphous SiO₂/largely crystalline HfO₂ with an oxide layer of 50% Be and 50% In", "family": "dipole layers between amorphous silica and largely crystalline hafnia", "design": {"dopant": "Be", "codopant": "In", "share": 50}, "added_cations_1e14_per_cm2": {"Be": 3.63, "In": 3.63}, "method": "Learned potentials made this structure. NEP89 quenched the two films, and PET-MAD relaxed them, and then, with every mass set to 25 u, melted the middle of the stack at 5000 K, held it at 3200 K for 4.5 ps, cooled it to 1400 K in 9 ps and then to 100 K, and relaxed it. r²SCAN at 500 eV (PAW, Γ point, dipole correction) then relaxed it for up to 12 steps, towards 0.12 eV/Å. Atoms tagged 0 stayed where the potentials put them, and those tagged 2 moved as one body. The undoped stacks' and crystalline oxides' values were calculated beforehand in the DFT code, with the same PAW files. A threshold shift is the vacuum step of a blank, which is the same stack with a layer of HfO₂, less this stack's.", "check_against_measurements": "This method missed its check: for six elements, differences between mean shifts were 0.32 V off, where 0.25 was allowed and predicting no change gives 0.44. That supports a large change's direction, and not its size. The other quantities are unchecked. No measured shift was compared for Be. No measured shift was compared for In.", "limits": "There is no silicon channel, gate metal or fixed charge, and the layer was put at the interface by hand. The potentials have no explicit long-range electrostatics. PET-MAD's energies favour large dipoles more than r²SCAN's do, so it probably exaggerates differences between layers. The slab's free faces can set its gap. The melt's height is fixed by an assumed volume for each oxide, which the added thickness mostly repeats.", "note": "This is one small glass. Its step scatters from glass to glass by 0.6 to 1.2 V, depending on the layer, so only the mean of many is a prediction. A state's shares are as the DFT code divides it among the atoms, and another division would give other shares.", "zero_of_the_shifts": "The blank only adds HfO₂ to HfO₂, which should shift nothing, yet its vacuum step lies 0.26 ± 0.05 V from that of the stack with no layer, for an unknown cause. So the zero of these shifts is unsure by about that much, and those from the blank were mostly more negative than the measured ones. This layer's mean shift is negative from the blank and positive from the stack with no layer, so the calculation doesn't show which way it moves a threshold.", "threshold_shift_of_all_cells_V": {"mean": -0.078, "standard_error": 0.077, "cells": 125, "mean_from_the_stack_with_no_layer": 0.182}, "r2SCAN": {"vacuum_step_hafnia_less_silica_eV": -1.946, "slab_gap_eV": 3.017, "highest_filled_state_shares": {"O": 0.94, "Si": 0.0, "Hf": 0.05, "Be": 0.0, "In": 0.0}, "lowest_empty_state_shares": {"O": 0.55, "Si": 0.03, "Hf": 0.05, "Be": 0.01, "In": 0.36}, "threshold_shift_V": 0.32, "largest_force_left_eV_per_angstrom": 0.072, "dopants": {"Be": {"effective_coordination_number": 3.3, "oxygen_bond_angstrom": 1.605, "share_of_its_oxygens_on_Si": 0.38, "share_of_its_oxygens_on_Hf": 0.77}, "In": {"effective_coordination_number": 4.83, "oxygen_bond_angstrom": 2.123, "share_of_its_oxygens_on_Si": 0.53, "share_of_its_oxygens_on_Hf": 0.47}}, "Si_O_Si_bridges": 43, "oxygens_on_one_Si": 11, "O_O_bonds": 0}, "structure_from_the_learned_potentials": {"cell_angstrom": [10.5, 10.5, 28.0], "elements": "O Si O O O O O O O O O O O Si Si Si O O Si Si O O O O Si Si O Si Si O Si O Si O O O O Si O Si Si O O O Si O O O O O Si O O O O O O O Si O Si O Si O O Si Si Si Si O O O O Hf O O O Hf O O O Hf O O Hf O O Hf Hf O O Hf O O O O Hf O O O O Hf Hf O Hf O Hf Hf O Hf O O O Hf O O Hf O O Hf O O O Hf Hf O Hf O O O O Hf Hf O O Hf O O O O O Hf O O Be O O O Be O O Be In Be In O O In In O O O", "tags": "100110001110111100110010000011100110110001111101011010011110000111001100121121222111221122211111122121222221211212221121221121112212211221112221111111111111111111", "positions_angstrom": [[1.819, 2.779, 17.404], [8.002, 7.991, 5.938], [7.133, 3.147, 7.309], [7.866, 6.53, 9.384], [2.577, 5.852, 10.947], [8.863, 3.274, 5.401], [6.727, 7.056, 5.551], [1.797, 2.548, 8.388], [9.011, 8.647, 12.688], [5.032, 9.116, 12.772], [7.72, 2.262, 14.357], [3.029, 1.208, 6.474], [0.658, 9.512, 11.683], [7.859, 0.991, 15.45], [0.485, 2.919, 11.871], [5.174, 8.38, 14.196], [7.755, 9.486, 5.276], [6.931, 1.698, 5.052], [8.483, 3.314, 13.327], [4.69, 0.014, 11.917], [6.109, 5.636, 7.684], [7.339, 0.576, 7.412], [10.467, 2.943, 10.338], [2.779, 5.827, 8.29], [5.842, 5.8, 6.097], [6.678, 1.872, 8.179], [9.803, 2.257, 7.857], [6.895, 0.259, 5.854], [4.688, 8.993, 9.352], [5.518, 6.68, 17.009], [1.424, 5.942, 12.079], [10.271, 7.116, 8.069], [10.006, 3.238, 6.538], [3.123, 10.417, 11.176], [5.969, 1.223, 12.127], [5.298, 10.439, 5.856], [5.031, 5.872, 9.939], [7.342, 1.693, 11.296], [10.113, 4.796, 6.984], [2.876, 5.554, 6.69], [8.895, 7.682, 8.727], [7.065, 1.965, 9.727], [7.67, 3.192, 11.945], [5.33, 9.992, 10.447], [9.988, 8.293, 11.451], [1.33, 1.516, 12.025], [8.03, 8.326, 7.522], [0.174, 6.831, 11.473], [1.516, 6.285, 6.105], [7.254, 10.202, 19.471], [1.584, 0.215, 11.016], [4.183, 9.732, 8.021], [8.579, 0.728, 11.572], [0.881, 2.665, 5.889], [4.234, 6.1, 5.966], [9.348, 8.581, 9.994], [4.308, 9.36, 15.243], [3.469, 7.988, 9.783], [3.461, 6.359, 9.706], [3.01, 3.944, 6.496], [10.464, 6.344, 6.645], [6.355, 4.455, 5.282], [4.367, 0.51, 7.059], [1.052, 4.344, 12.272], [0.843, 0.576, 9.615], [6.264, 6.487, 9.034], [2.219, 2.569, 6.808], [7.271, 3.165, 5.696], [0.41, 2.056, 9.041], [5.88, 8.036, 8.856], [9.401, 7.14, 5.639], [5.075, 1.674, 7.962], [8.674, 10.287, 14.742], [9.068, 10.084, 22.52], [5.96, 9.348, 17.267], [0.128, 1.742, 19.331], [5.568, 8.621, 21.127], [9.562, 5.727, 18.892], [2.068, 0.844, 20.94], [2.069, 3.369, 21.128], [7.318, 0.878, 22.896], [7.352, 7.741, 17.037], [6.774, 7.658, 19.093], [0.834, 10.3, 14.692], [7.317, 7.502, 21.417], [3.816, 6.129, 22.888], [9.301, 7.67, 15.065], [3.878, 3.338, 17.418], [2.068, 10.086, 22.522], [3.819, 8.937, 22.948], [9.066, 0.838, 20.937], [5.466, 9.488, 19.167], [7.639, 2.282, 19.203], [5.554, 3.97, 18.394], [0.8, 4.732, 18.878], [7.576, 5.216, 18.855], [5.344, 2.215, 14.301], [3.818, 0.878, 22.892], [2.068, 8.619, 21.129], [8.711, 9.487, 17.373], [5.569, 6.095, 20.935], [5.585, 5.289, 15.257], [3.818, 2.254, 21.421], [9.068, 3.364, 21.132], [5.568, 4.838, 22.517], [7.315, 3.688, 22.947], [3.816, 7.505, 21.418], [7.429, 3.54, 17.678], [7.317, 8.936, 22.943], [2.13, 8.425, 18.525], [0.843, 5.106, 16.072], [0.319, 3.685, 22.947], [1.756, 6.575, 13.494], [5.569, 10.087, 22.52], [9.07, 8.616, 21.129], [0.315, 6.126, 22.897], [8.797, 0.623, 18.758], [3.977, 7.64, 19.316], [9.071, 6.088, 20.936], [1.957, 1.208, 18.746], [2.062, 6.093, 20.938], [3.818, 3.688, 22.946], [9.417, 4.221, 17.292], [9.463, 5.684, 15.608], [0.317, 7.499, 21.422], [8.366, 1.622, 16.839], [5.366, 5.912, 18.836], [0.508, 7.436, 19.345], [0.318, 8.935, 22.948], [7.317, 6.129, 22.888], [3.752, 4.815, 15.982], [2.068, 4.837, 22.52], [7.317, 2.251, 21.422], [9.254, 6.928, 17.391], [3.669, 2.217, 19.202], [0.318, 2.25, 21.421], [5.568, 3.371, 21.126], [0.983, 10.05, 17.93], [3.408, 5.088, 18.713], [7.457, 5.661, 16.003], [5.57, 0.845, 20.939], [9.068, 4.836, 22.52], [0.316, 0.876, 22.892], [3.848, 1.831, 15.764], [0.746, 4.045, 17.378], [8.847, 4.728, 13.924], [3.442, 10.062, 18.735], [4.57, 6.885, 14.341], [8.321, 8.531, 14.147], [1.873, 7.887, 16.622], [6.284, 0.615, 15.385], [5.444, 10.027, 16.054], [9.886, 0.221, 13.096], [2.121, 5.183, 19.511], [2.77, 0.332, 14.8], [4.0, 0.952, 13.259], [5.437, 4.051, 13.695], [10.438, 9.072, 16.253], [2.449, 6.289, 15.37], [6.759, 8.299, 14.729], [9.929, 2.535, 13.086], [5.937, 3.29, 16.126]]}, "structure_after_r2SCAN": {"cell_angstrom": [10.5, 10.5, 28.0], "elements": "O Si O O O O O O O O O O O Si Si Si O O Si Si O O O O Si Si O Si Si O Si O Si O O O O Si O Si Si O O O Si O O O O O Si O O O O O O O Si O Si O Si O O Si Si Si Si O O O O Hf O O O Hf O O O Hf O O Hf O O Hf Hf O O Hf O O O O Hf O O O O Hf Hf O Hf O Hf Hf O Hf O O O Hf O O Hf O O Hf O O O Hf Hf O Hf O O O O Hf Hf O O Hf O O O O O Hf O O Be O O O Be O O Be In Be In O O In In O O O", "tags": "100110001110111100110010000011100110110001111101011010011110000111001100121121222111221122211111122121222221211212221121221121112212211221112221111111111111111111", "positions_angstrom": [[1.096, 2.643, 17.26], [8.002, 7.991, 5.938], [7.133, 3.147, 7.309], [7.87, 6.521, 9.38], [2.507, 5.876, 10.932], [8.863, 3.274, 5.401], [6.727, 7.056, 5.551], [1.797, 2.548, 8.388], [8.827, 8.657, 12.626], [4.872, 9.138, 12.599], [7.523, 2.16, 14.235], [3.029, 1.208, 6.474], [0.532, 9.53, 11.707], [7.525, 0.939, 15.372], [0.383, 2.955, 11.875], [4.954, 8.385, 14.004], [7.755, 9.486, 5.276], [6.931, 1.698, 5.052], [8.274, 3.271, 13.275], [4.51, 0.053, 11.822], [6.109, 5.636, 7.684], [7.339, 0.576, 7.412], [10.445, 2.998, 10.32], [2.779, 5.827, 8.29], [5.842, 5.8, 6.097], [6.678, 1.872, 8.179], [9.803, 2.257, 7.857], [6.895, 0.259, 5.854], [4.675, 8.996, 9.344], [4.888, 6.566, 16.892], [1.349, 5.962, 12.057], [10.271, 7.116, 8.069], [10.006, 3.238, 6.538], [2.979, 10.445, 11.049], [5.744, 1.29, 12.088], [5.298, 10.439, 5.856], [5.015, 5.864, 9.938], [7.153, 1.704, 11.288], [10.113, 4.796, 6.984], [2.876, 5.554, 6.69], [8.895, 7.682, 8.727], [7.011, 1.981, 9.719], [7.456, 3.208, 11.903], [5.238, 10.096, 10.378], [9.88, 8.298, 11.452], [1.184, 1.52, 12.045], [8.03, 8.326, 7.522], [0.082, 6.842, 11.466], [1.516, 6.285, 6.105], [6.603, 10.025, 19.41], [1.435, 0.231, 11.012], [4.183, 9.732, 8.021], [8.369, 0.731, 11.605], [0.881, 2.665, 5.889], [4.234, 6.1, 5.966], [9.308, 8.613, 9.974], [3.983, 9.303, 15.024], [3.47, 7.982, 9.781], [3.447, 6.355, 9.712], [3.01, 3.944, 6.496], [10.464, 6.344, 6.645], [6.355, 4.455, 5.282], [4.367, 0.51, 7.059], [0.97, 4.369, 12.297], [0.706, 0.598, 9.617], [6.26, 6.482, 9.044], [2.219, 2.569, 6.808], [7.271, 3.165, 5.696], [0.393, 2.092, 9.038], [5.896, 8.043, 8.913], [9.401, 7.14, 5.639], [5.075, 1.674, 7.962], [8.423, 10.259, 14.711], [8.368, 9.942, 22.405], [5.326, 9.298, 17.178], [-0.561, 1.638, 19.236], [4.868, 8.479, 21.011], [8.881, 5.632, 18.784], [1.368, 0.702, 20.825], [1.369, 3.227, 21.013], [6.619, 0.736, 22.78], [6.726, 7.705, 16.951], [6.085, 7.522, 18.998], [0.544, 10.312, 14.684], [6.617, 7.36, 21.301], [3.116, 5.986, 22.772], [9.079, 7.639, 14.923], [3.087, 3.268, 17.308], [1.369, 9.944, 22.406], [3.119, 8.794, 22.832], [8.366, 0.696, 20.822], [4.805, 9.375, 19.065], [6.923, 2.099, 19.095], [4.874, 3.814, 18.089], [0.098, 4.587, 18.802], [6.881, 5.085, 18.718], [5.056, 2.233, 14.159], [3.118, 0.736, 22.776], [1.368, 8.477, 21.014], [8.082, 9.411, 17.238], [4.869, 5.953, 20.82], [5.093, 5.261, 15.07], [3.118, 2.111, 21.305], [8.368, 3.222, 21.016], [4.868, 4.696, 22.401], [6.615, 3.546, 22.831], [3.117, 7.362, 21.303], [6.833, 3.384, 17.579], [6.617, 8.794, 22.828], [1.485, 8.31, 18.496], [0.272, 5.04, 16.064], [-0.38, 3.543, 22.831], [1.68, 6.617, 13.466], [4.869, 9.945, 22.405], [8.37, 8.473, 21.013], [-0.384, 5.984, 22.781], [8.134, 0.47, 18.673], [3.306, 7.506, 19.206], [8.372, 5.946, 20.82], [1.262, 1.091, 18.655], [1.362, 5.95, 20.822], [3.119, 3.546, 22.831], [8.756, 4.183, 17.167], [8.92, 5.723, 15.538], [-0.382, 7.357, 21.306], [7.949, 1.556, 16.795], [4.726, 5.763, 18.68], [-0.166, 7.28, 19.246], [-0.381, 8.793, 22.832], [6.618, 5.987, 22.772], [3.247, 4.72, 15.824], [1.368, 4.694, 22.404], [6.617, 2.109, 21.306], [8.598, 6.885, 17.33], [2.953, 2.133, 19.089], [-0.381, 2.108, 21.305], [4.868, 3.228, 21.01], [0.281, 9.918, 17.931], [2.703, 4.983, 18.578], [6.912, 5.959, 15.697], [4.871, 0.702, 20.824], [8.368, 4.694, 22.405], [-0.384, 0.734, 22.776], [3.491, 1.86, 15.676], [0.034, 3.939, 17.288], [8.484, 4.699, 13.886], [2.765, 9.964, 18.677], [4.476, 6.866, 14.028], [8.057, 8.532, 14.064], [1.334, 7.818, 16.599], [5.952, 0.593, 15.305], [5.075, 9.986, 15.887], [9.681, 0.234, 13.081], [1.417, 5.08, 19.399], [2.488, 0.305, 14.671], [3.749, 0.921, 13.166], [4.871, 4.015, 13.508], [9.928, 9.106, 16.162], [1.874, 6.187, 15.42], [6.486, 8.44, 14.659], [9.761, 2.59, 13.034], [5.827, 3.356, 15.796]]}, "run_times": ["melt and quench of 2 cells with the learned potential PET-MAD, 64 runs (162 atoms): 2,107 to 5,176 s each on 4 vCPUs (AMD EPYC, Intel Xeon).", "r²SCAN relaxation, 128 runs (162 atoms): 114 to 849 s each on 16 vCPUs (AMD EPYC, Intel Xeon).", "HSE06 single point, 4 runs (162 atoms): 663 to 802 s each on 16 vCPUs (Intel Xeon)."]}